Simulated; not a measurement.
{"step": "CH3CH2CHC* → CH3CHCHC* + H*", "face": "Ni₂Al₃(10-11)", "about": "Part of a network of reactions for the thermal atomic layer deposition of Ni2Al3 on itself. The slab was cut from the crystal at rev-vdW-DF2's lattice (a = 4.023, c = 4.895 Å), and is 8.5 Å thick, with its lowest 56% of atoms held and Al outermost. In rev-vdW-DF2 it had the lowest surface energy of 27 endings of 9 low-index faces that aren't polar, each in its smallest cell, at chemical potentials midway between those of the film's equilibria with its two neighbouring solids. In rev-vdW-DF2's tests of this slab with Cl, CO and an adatom, a finer k-mesh than the energies' moved an energy of adsorption by up to 0.01 eV (0.9%), a wider cell (where the site was the same) by 0.01 eV (0.9%), and more held layers by 0.04 eV (2.9%), where the percentages are of those energies' mean size.", "method": "Plane-wave PAW DFT in our DFT code. rev-vdW-DF2 made the structures and vibrations, from starts that learned potentials proposed, and r²SCAN+rVV10, optB88-vdW and RPBE are single points on those structures. optB88-vdW is close kin to rev-vdW-DF2, so their agreement shows little, and RPBE has no dispersion, so it binds large fragments too weakly. A star marks what is adsorbed. Each fragment is alone in its cell on a clean face, where a film that grows is crowded and rough. Energies are electronic, with no zero-point energy unless they say so. The slab is Al60Ni30, with its lowest 50 atoms held, in a cell of 1.21 nm² by 27.5 Å, with a dipole correction. Its k-mesh is 2×2 shifted for structures and 3×3 for energies, which are extrapolated from a Gaussian smearing of 0.2 eV. Each energy had a search for lower electronic states. rev-vdW-DF2's also tested for a magnet, and the other methods have spin only where it found one. Wavenumbers are with the slab held still, so by the reduced mass the stretch of a bond to one of its atoms is too low, by up to about half where that atom is much the lighter. Reactants and products are each at their lowest found, and apart, from runs that aren't among those timed here. Atoms count as bonded within 1.22 times the sum of their covalent radii plus 0.1 Å, and hollows of different stacking aren't told apart.", "search": "The learned potential PET-MAD began 18 scans and 40 guesses with the bonds half made, and refined the lowest, which it also tried at 24 other places. Another learned potential climbed from 32 copies of the lowest tops. DFT tried 3 of the lowest paths, and a lower one may exist. Moves between sites and conformers are taken to be faster than the step. One calculator jumped between all these structures, which is the likely cause of any warning on its trajectory's energy.", "known_errors": ["Against 15 barriers of small molecules on Ru, Rh, Ir and NiAl, derived from measurements (three are those of functionals that match molecular beams, one of them RPBE), the mean absolute error was 0.41 eV (46% of the mean size) in rev-vdW-DF2, 0.50 (55%) in r²SCAN+rVV10, 0.35 (39%) in optB88-vdW and 0.16 (18%) in RPBE. On average rev-vdW-DF2 put the 7 from the gas 0.56 eV (77%) too low, the 5 splittings on the surface 0.29 eV (31%) too low and the 3 recombinations 0.28 eV (22%) too high. In rev-vdW-DF2, 29 differences between them of over 0.2 eV (0.87 on average) were 58% off, and 86% had the right sign. So rev-vdW-DF2 missed our pass mark (0.2 eV and 25%, with differences under 50% off and 85% right in sign). RPBE met it. Trends between faces are barely tested. No measured case had a halogen, a precursor or a large ligand, or was on Mo or a silicide.", "A random 162 steps were searched again on PET-MAD alone, about three times as hard and from another seed. In rev-vdW-DF2 its top was over 0.1 eV lower (about 14% of a typical barrier) in 24, and that much higher in 11. Only 10 of the lower ones were converged saddles that lead to the products, and those were at most 0.5 eV lower.", "As a test of the program alone, VASP made r²SCAN+rVV10 single points on the same structures for 1099 steps of smaller fragments without spin. Its barriers differed from our DFT code's by a mean 0.004 eV (0.6% of their mean size), and by at most 0.03."], "outcome": "The top is a saddle that was converged on DFT's forces, with a negative curvature along its mode. DFT relaxations from its two sides gave the structures before and after it. Those could stop at 0.05 eV/Å, so either may be a shelf and no true minimum.", "top_above_the_reactants_eV": {"rev-vdW-DF2": 1.01, "r²SCAN+rVV10": 1.05, "optB88-vdW": 1.03, "RPBE": 1.1, "range": "0.09 eV, 9% of their mean size (0.04 eV without RPBE)"}, "reaction_energy_eV": {"rev-vdW-DF2": 0.08, "r²SCAN+rVV10": 0.06, "optB88-vdW": 0.02, "RPBE": 0.0, "range": "0.08 eV, of values near zero (0.06 eV without RPBE)", "signs": "too near zero to tell"}, "rates": {"about": "By transition-state theory, at kT/h over the highest in free energy of the top and the two sides, with no tunnelling, diffusion or count of equivalent paths. Where two fragments meet, a constant is per site, and is to be multiplied by both coverages. The adsorbate's atoms vibrate harmonically on a rigid slab, with imaginary modes and those under 50 cm⁻¹ raised to that, which understates the entropy of what is loosely bound.", "°C": [200, 300, 400], "forward": {"rev-vdW-DF2_zero_point_change_to_the_top_eV": -0.17, "rev-vdW-DF2_prefactor_over_the_top_at_300_°C_per_s": "4.1e+12", "log10_rate_constant_per_s": {"rev-vdW-DF2": [3.6, 5.3, 6.4], "r²SCAN+rVV10": [3.2, 4.9, 6.1], "optB88-vdW": [3.3, 5.0, 6.2], "RPBE": [2.6, 4.4, 5.7], "range": [1.0, 0.9, 0.7], "range_without_RPBE": [0.4, 0.4, 0.3]}}, "backward": {"rev-vdW-DF2_zero_point_change_to_the_top_eV": -0.03, "rev-vdW-DF2_prefactor_over_the_top_at_300_°C_per_s": "4.4e+11", "log10_rate_constant_per_s": {"rev-vdW-DF2": [2.1, 3.7, 4.9], "r²SCAN+rVV10": [1.4, 3.2, 4.4], "optB88-vdW": [1.1, 3.0, 4.3], "RPBE": [0.1, 2.1, 3.5], "range": [2.0, 1.6, 1.4], "range_without_RPBE": [1.0, 0.7, 0.6]}}}, "in_rev-vdW-DF2": {"apart": {"CH3CH2CHC*": "C to 4 Al; C to 1 Al", "CH3CHCHC*": "C to 4 Al", "H*": "H to 1 Al"}, "along_the_path": {"before": {"eV_against_the_top_on_the_structures_mesh": -1.0, "parting_C4–H6_Å": 1.11, "bonded": "C to 4 Al; C to 1 Al"}, "top": {"eV_against_the_top_on_the_structures_mesh": 0.0, "parting_C4–H6_Å": 1.54, "bonded": "C to 4 Al; C to 1 Al; H to 1 Al"}, "after": {"eV_against_the_top_on_the_structures_mesh": -0.86, "parting_C4–H6_Å": 3.03, "bonded": "C to 4 Al; C to 1 Al; H to 1 Al"}}, "at_the_top": {"bonds_to_the_slab_Å": {"C1–Al(s)": [2.07, 2.08, 2.09, 2.14], "C2–Al(s)": [2.17], "H6–Al(s)": [1.83]}, "own_bonds_Å": {"C1–C2": 1.5, "C2–C4": 1.43, "C4–C7": 1.51}, "bader_charge_e": -2.79, "bader_charges_e": {"C1": -2.08, "C2": -0.32, "C4": -0.03, "C7": 0.04}, "work_function_eV": {"clean": 3.87, "with_it": 3.67}, "largest_move_of_a_slab_atom_Å": 0.32, "wavenumbers_cm-1": "1030i 76 134 192 225 253 283 340 446 461 569 729 777 888 972 1008 1055 1082 1185 1226 1280 1356 1398 1436 1442 2934 2950 2962 2992 3018", "structure_Å": "C1 0.00 0.00 0.90; C2 0.51 0.92 1.97; H3 -0.20 1.63 2.43; C4 1.82 0.97 2.53; H5 2.42 0.06 2.42; H6 2.87 1.75 1.72; C7 2.01 1.72 3.83; H8 1.52 2.70 3.80; H9 3.08 1.88 4.05; H10 1.57 1.14 4.67; Al(s) -1.68 0.92 -0.06; Al(s) 1.55 -0.99 -0.08; Al(s) 0.89 1.64 -0.04; Al(s) -1.01 -1.62 0.12; Al(s) 3.72 2.37 0.23"}}, "run_times": ["a search for a fragment's poses with the learned potential PET-MAD (100 atoms): 1,226 s on 16 vCPUs (Intel Xeon).", "a search for a step's saddles with the learned potential PET-MAD (100 atoms): 2,196 s on 16 vCPUs (AMD EPYC).", "rev-vdW-DF2 search for a saddle and its ends in our DFT code, with the learned potential PET-MAD choosing the steps (100 atoms): 1,228 s on 16 vCPUs (AMD EPYC).", "rev-vdW-DF2 relaxation of a slab in our DFT code (90 atoms): 31 s on 16 vCPUs (AMD EPYC).", "rev-vdW-DF2 single point on a slab in our DFT code, with a search for lower electronic states, 3 runs (90 to 100 atoms): 22 to 587 s each on 16 vCPUs (AMD EPYC, Intel Xeon).", "r²SCAN+rVV10 single point on a slab in our DFT code, with a search for lower electronic states, 2 runs (90 to 100 atoms): 209 s each on 16 vCPUs (AMD EPYC, Intel Xeon).", "optB88-vdW single point on a slab in our DFT code, with a search for lower electronic states, 2 runs (90 to 100 atoms): 85 to 123 s each on 16 vCPUs (Intel Xeon).", "RPBE single point on a slab in our DFT code, with a search for lower electronic states, 2 runs (90 to 100 atoms): 89 to 205 s each on 16 vCPUs (AMD EPYC, Intel Xeon).", "searches for saddles and their ends with a learned potential, and not DFT (100 atoms): 7 s on one shared H100.", "rev-vdW-DF2 force constants of an adsorbate by finite differences in our DFT code, 2 runs (100 atoms): 508 to 2,003 s each on 16 vCPUs (AMD EPYC, Intel Xeon)."]}